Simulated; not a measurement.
{"formula": "Rh2CuGa", "space_group": "P4/mmm", "property": "relaxed structure and formation energy", "method": {"name": "r²SCAN", "program": "dft", "known_error": "On alloys and other crystals with few anions or none in our tests, it missed measured formation enthalpies by 0.05 eV per atom and volumes by 1.5% on average. Its competing phases and elements may have used any of our builds. Put on one zero, their energies agreed within 0.13 meV per atom in nine of ten, but about one magnetic run in fifty ended in another state."}, "notes": ["A learned potential took the relaxation's first steps, and DFT finished it. No distortion of lower symmetry was looked for, except any that an order of spins or orbitals brings, so the crystal may be unstable against one.", "The hull is built from a list of measured and predicted phases of these elements, in the same method. Most of those were relaxed by a learned potential and then loosely by DFT, which in a few left the potential's cell as it was.", "In our tests the cohesive energies of 22 transition metals missed by 0.4 eV per atom on average, and a compound carries its elements' errors in proportion.", "The states at the Fermi level are averaged over about 0.1 eV.", "The formation energy is relative to fcc Rh, fcc Cu and α-Ga."], "values": {"formation_energy_eV_per_atom": -0.385, "energy_above_hull_meV_per_atom": 38, "cohesive_energy_eV_per_atom": 4.79, "band_gap_eV": 0.0, "states_at_fermi_level_per_eV_per_atom": 1.08, "unenhanced_sommerfeld_coefficient_mJ_per_K2_per_mol_of_atoms": 2.54, "density_g_per_cm3": 10.77, "volume_Å3_per_atom": 13.06, "magnetic_order": "none", "dimensions_of_bonding": 3, "is_polar": false, "nearest_neighbours_Å": {"Rh–Cu": 2.57, "Rh–Ga": 2.57}, "neighbours": {"Rh": "4 Cu at 2.57 Å, 4 Ga at 2.57 Å and 6 Rh at 2.97 Å", "Cu": "8 Rh at 2.57 Å, 4 Ga at 2.97 Å and 2 Cu at 2.97 Å", "Ga": "8 Rh at 2.57 Å, 4 Cu at 2.97 Å and 2 Ga at 2.97 Å"}, "lowest_mixture_of_other_formulas": [{"formula": "Rh3CuGa2", "space_group": "P-3m1", "share_of_atoms": 0.75, "formation_energy_eV_per_atom": -0.564, "structure_is_by_analogy": true}, {"formula": "Cu", "share_of_atoms": 0.125}, {"formula": "Rh", "share_of_atoms": 0.125}], "energy_above_that_mixture_meV_per_atom": 38}, "structure": {"cell": {"a": 4.193, "c": 2.972}, "sites": [["Rh", "2e", 0, 0.5, 0.5], ["Cu", "1a", 0, 0, 0], ["Ga", "1c", 0.5, 0.5, 0]], "relaxed_in": "r²SCAN", "before_relaxation": {"source": "a calculated one from the Alexandria database", "space_group": "P4/mmm", "cell": {"a": 4.248, "c": 3.008}, "sites": [["Rh", "2e", 0, 0.5, 0.5], ["Cu", "1a", 0, 0, 0], ["Ga", "1c", 0.5, 0.5, 0]]}}, "notes_on_the_results": {"notes": ["Another structure of this formula, one from the Materials Project in space group Fm-3m, lies 20 meV per atom below the crystal. That structure has a formation energy of −0.405 eV per atom and 13.1 Å³ per atom, and is listed with 4 atoms in its primitive cell. On its own mesh of k-points, that structure's gap is zero in r²SCAN.", "No lower state came from starting with parallel or opposed spins."]}, "run_times": {"relaxation_and_ground_state": ["The learned potential PET-MAD, first guess at the structure, which DFT may not use (4 atoms): 16 s on 4 vCPUs (AMD EPYC).", "r²SCAN single point, 11 runs: from 6 s (4 atoms, 160 k-points, spin-polarised) to 20 s (8 atoms, 288 k-points, spin-polarised, light settings) on 4 vCPUs (Intel Xeon), summing to 2.0 min.", "r²SCAN relaxation (4 atoms, 700 k-points, 6 steps): 16 s on 4 vCPUs (Intel Xeon).", "r²SCAN relaxation (4 atoms, 3,872 k-points, 6 steps): 7 s on 16 vCPUs (AMD EPYC).", "r²SCAN single point with band energies (4 atoms, 800 k-points, bands at 354 k-points): 13 s on 4 vCPUs (Intel Xeon).", "Together these used 13 vCPU-minutes."]}}